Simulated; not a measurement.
{"formula": "Ba2OS", "space_group": "R-3m", "property": "electric field gradients and quadrupole couplings", "method": {"name": "r²SCAN+rVV10", "program": "dft", "known_error": "In our tests on 74 crystals, 83 quadrupole couplings of various elements lay typically 10% from the measured ones, and within 25% four times in five, though small ones can be far off."}, "notes": ["The gradients are for atoms at rest. Vzz is the tensor's principal value of largest size. A coupling is the size of eQVzz/h, for the isotope's tabulated quadrupole moment Q (Stone, IAEA, INDC(NDS)-0833, 2021).", "The remaining notes are on the crystal's structure and ground state.", "The gap in r²SCAN+rVV10 is typically 20 to 30% too narrow, by our tests."], "values": {"sites": {"Ba": {"Vzz_1e21_V_per_m2": 1.77, "asymmetry": 0.0, "isotope": "137Ba", "quadrupole_coupling_size_MHz": 10.1, "highest_NQR_line_MHz": 5.06}, "O": {"Vzz_1e21_V_per_m2": -0.075, "asymmetry": 0.0, "Vzz_axis": "along c", "isotope": "17O", "quadrupole_coupling_size_MHz": 0.046, "highest_NQR_line_MHz": 0.014}, "S": {"Vzz_1e21_V_per_m2": 1.05, "asymmetry": 0.0, "isotope": "33S", "quadrupole_coupling_size_MHz": 1.76, "highest_NQR_line_MHz": 0.88}}}, "structure": {"cell": {"a": 4.184, "c": 20.736}, "sites": [["Ba", "6c", 0, 0, 0.2614], ["O", "3a", 0, 0, 0], ["S", "3b", 0, 0, 0.5]], "relaxed_in": "r²SCAN+rVV10", "starting_structure": "a calculated one from the Open Quantum Materials Database"}, "ground_state": {"method": "r²SCAN+rVV10", "program": "dft", "energy_above_hull_meV_per_atom": 85, "magnetic_order": "none"}, "notes_on_the_results": {"notes": ["By Löwdin's projections, O's p orbital along the axis of Vzz holds 1.67 electrons, and the two across it 1.66 each on average. These counts move charge from anions to cations, so they compare only between sites with like neighbours, and to about 0.03 electron. In our tests an imbalance of under 0.2 electron followed the gradient poorly."]}, "run_times": {"this_property": ["r²SCAN+rVV10 single point with electric field gradients (4 atoms, 392 k-points): 12 s on 4 vCPUs (Intel Xeon).", "r²SCAN+rVV10 single point (4 atoms, 392 k-points): 11 s on 4 vCPUs (Intel Xeon).", "Together these used 92 vCPU-seconds."]}}